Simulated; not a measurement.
{"formula": "Mg2ZrIn", "space_group": "P4/mmm", "property": "optical response and colour of a metal", "method": {"name": "r²SCAN", "program": "dft", "known_error": "In our tests on 21 metals, its reflectance near 633 nm missed the measured one by 4 percentage points in the median, but by 19 to 28 in copper, TiN and AuAl₂, and in an earlier test by 38 in VN."}, "notes": ["The spectrum is that of independent particles, without local fields or spin–orbit coupling. The free electrons' damping isn't calculated, but taken as 0.1 eV. The transitions between bands are smeared by 0.1 eV, and their lifetimes, which would smooth peaks and dips, are left out.", "A reflectance is a flat surface's at normal incidence, and the colour is that of its mirror reflection in daylight. They and ε are means over polarisations. The film is free-standing and has that mean ε, and the sunlight is AM1.5G. The sphere is far smaller than the wavelength, and a value for a range is a mean over photon energy.", "The lowest plasmon is taken as the first energy at which ε₁ rises through zero with an ε₂ under 2, or under 5 if that zero is sharp. The strongest peak of energy loss can lie far higher. Over 8 eV ε₁ often grazes zero, so the plasmon can be many eV wide, and another zero could have counted. Its energy hasn't been tested against measurement."], "structure": {"cell": {"a": 4.352, "c": 4.523}, "sites": [["Mg", "2e", 0, 0.5, 0.5], ["Zr", "1a", 0, 0, 0], ["In", "1c", 0.5, 0.5, 0]], "relaxed_in": "r²SCAN", "starting_structure": "a calculated one from the Alexandria database"}, "values": {"unscreened_plasma_energy_of_free_electrons_eV": 4.03, "polarisation_of_plasmon_and_onset": "none, as they are those of the mean ε", "lowest_plasmon_eV": 13.16, "interband_onset_eV": null, "reflectance_percent": {"450 nm": 46, "550 nm": 50, "633 nm": 52, "650 nm": 52}, "permittivity_at_633_nm": {"ε1": 0.93, "ε2": 15}, "interband_ε2": {"0.5 eV": 29, "0.75 eV": 23, "1 eV": 22, "1.25 eV": 24, "1.5 eV": 21, "2 eV": 15, "3 eV": 11, "5 eV": 13}, "colour_CIELAB": {"L*": 76, "a*": 0, "b*": 4, "C*": 4}, "sunlight_absorbed_by_an_opaque_piece_percent": 47, "daylight_through_a_10_nm_film_percent": 29, "width_of_hyperbolic_range_eV": 0.0, "absorption_of_a_small_sphere_in_water_um2_per_um3": {"400 to 700 nm": 18, "700 to 1350 nm": 5.9}, "mean_interband_ε2_from_800_to_2500_nm": 23}, "ground_state": {"method": "r²SCAN", "program": "dft", "energy_above_hull_meV_per_atom": 0, "magnetic_order": "none"}, "notes_on_the_results": {"notes": ["The free electrons' plasma energy is 4.03 eV (4.1 across c and 4.0 along c). The mean ε₁ first rises through zero at 0.93 eV, but with an ε₂ of 23 that is too damped to count as a plasmon. The lowest zero that is sharp, or has little loss, is the plasmon at 13.16 eV.", "Up to 8 eV, the mean ε₂ of the transitions between bands has a local peak of 14 at 3.9 eV. It is already over 1 at 0.3 eV, the lowest energy that is looked at, so no onset is given. A clear window, in which it stays under 1 just above the plasmon, is looked for only where the plasmon lies under 5 eV.", "At 633 nm, by axis, ε is −4.7 + 16i across c and 12 + 14i along c. Depending on the polarisation, it reflects 57% across c and 42% along c, a contrast of 14 points by the unrounded values.", "The absorption of a small sphere of it in water has no strong, clear peak between 0.5 and 5 eV, but rises to 42 μm² per μm³ by 5 eV. The sphere's plasmon needs ε₁ near −3.5 and a small ε₂.", "From 1.32 eV to 2.60 eV, ε₁ is negative for one polarisation and positive for another, and that is the widest of several such stretches. But to count as hyperbolic it has to be larger in size than ε₂ in both, and no such range is 0.05 eV wide. Within that stretch it comes nearest at 2.00 eV, where ε is −4.5 + 16i across c and 12 + 14i along c."]}, "run_times": {"this_property": ["r²SCAN single point with independent-particle optics (4 atoms, 686 k-points, 30 empty bands, k·p interpolation between the k-points): 2.7 min on 4 vCPUs (AMD EPYC)."]}}